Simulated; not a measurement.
{"formula": "Mg14NiAlO16", "space_group": "Pmmm", "property": "electric field gradients and quadrupole couplings", "method": {"name": "r²SCAN+U (U = 2.4 eV on Ni)", "program": "our DFT code", "known_error": "In our tests on 74 crystals, none a known magnet or with a U, 83 quadrupole couplings lay typically 10% from the measured ones, but small ones can be far off, and in four salts with nearly degenerate d orbitals Fe's Mössbauer splittings were mostly 1.6 to 3 times too large."}, "notes": ["The gradients are for atoms at rest. Vzz is the tensor's principal value of largest size. A coupling is the size of eQVzz/h, for the isotope's tabulated quadrupole moment Q (Stone, IAEA, INDC(NDS)-0833, 2021). A site's number counts its element's sites in the structure's order.", "The gradient at Ni is less sure than the known error says. In our repeats of gradients over 0.3 × 10²¹ V/m² that passed our other checks, our DFT code's and VASP's sizes differed by over a quarter at 17 of 48 sites of Ni and 12 of 44 of Ir, against 4% of all others.", "The gradients are those of the magnetic state, whose order, uneven filling of the orbitals or slight distortion can give a site a gradient or an asymmetry that the structure's symmetry forbids. Where it makes a site's atoms differ, the largest is given. An NQR line leaves out the hyperfine field of that order, which would split it.", "The remaining notes are on the crystal's structure and ground state.", "In our tests on oxides, the gap in r²SCAN with a U missed measured ones by 0.5 eV on average, and was about as often too wide as too narrow.", "r²SCAN+U can choose the wrong magnetic order, or give one to a crystal that really has none."], "caution": "Some of these results are doubtful; see the notes after them.", "structure": {"cell": {"a": 4.169, "b": 8.341, "c": 8.534}, "sites": [["Mg", "1a", 0, 0, 0], ["Mg", "1c", 0, 0, 0.5], ["Mg", "2o", 0.5, 0.2537, 0], ["Mg", "2p", 0.5, 0.25, 0.5], ["Mg", "2s", 0.5, 0, 0.2481], ["Mg", "2t", 0.5, 0.5, 0.245], ["Mg", "4u", 0, 0.2534, 0.2458], ["Ni", "1e", 0, 0.5, 0], ["Al", "1g", 0, 0.5, 0.5], ["O", "1b", 0.5, 0, 0], ["O", "1d", 0.5, 0, 0.5], ["O", "1f", 0.5, 0.5, 0], ["O", "1h", 0.5, 0.5, 0.5], ["O", "2m", 0, 0.2439, 0], ["O", "2n", 0, 0.2606, 0.5], ["O", "2q", 0, 0, 0.254], ["O", "2r", 0, 0.5, 0.2883], ["O", "4v", 0.5, 0.2512, 0.2504]], "relaxed_in": "r²SCAN+U (U = 2.4 eV on Ni)", "starting_structure": "a calculated one from the Materials Project"}, "values": {"sites": {"Mg1": {"Vzz_1e21_V_per_m2": 1.36, "asymmetry": 0.66, "isotope": "25Mg", "quadrupole_coupling_size_MHz": 6.56, "highest_NQR_line_MHz": 1.84}, "Mg2": {"Vzz_1e21_V_per_m2": 1.29, "asymmetry": 0.05, "isotope": "25Mg", "quadrupole_coupling_size_MHz": 6.2, "highest_NQR_line_MHz": 1.86}, "Mg3": {"Vzz_1e21_V_per_m2": 0.75, "asymmetry": 0.07, "isotope": "25Mg", "quadrupole_coupling_size_MHz": 3.6, "highest_NQR_line_MHz": 1.08}, "Mg4": {"Vzz_1e21_V_per_m2": 0.35, "asymmetry": 0.19, "isotope": "25Mg", "quadrupole_coupling_size_MHz": 1.66, "highest_NQR_line_MHz": 0.495}, "Mg5": {"Vzz_1e21_V_per_m2": 0.53, "asymmetry": 0.46, "isotope": "25Mg", "quadrupole_coupling_size_MHz": 2.54, "highest_NQR_line_MHz": 0.733}, "Mg6": {"Vzz_1e21_V_per_m2": -0.65, "asymmetry": 0.09, "isotope": "25Mg", "quadrupole_coupling_size_MHz": 3.12, "highest_NQR_line_MHz": 0.933}, "Mg7": {"Vzz_1e21_V_per_m2": 0.64, "asymmetry": 0.28, "isotope": "25Mg", "quadrupole_coupling_size_MHz": 3.1, "highest_NQR_line_MHz": 0.915}, "Ni": {"Vzz_1e21_V_per_m2": -17.4, "asymmetry": 0.01, "isotope": "61Ni", "quadrupole_coupling_size_MHz": 68.0, "highest_NQR_line_MHz": 34.0}, "Al": {"Vzz_1e21_V_per_m2": -4.95, "asymmetry": 0.45, "Vzz_axis": "along c (towards a neighbouring O)", "isotope": "27Al", "quadrupole_coupling_size_MHz": 17.5, "highest_NQR_line_MHz": 5.07}, "O1": {"Vzz_1e21_V_per_m2": 0.61, "asymmetry": 0.15, "isotope": "17O", "quadrupole_coupling_size_MHz": 0.38, "highest_NQR_line_MHz": 0.114}, "O2": {"Vzz_1e21_V_per_m2": -0.29, "asymmetry": 0.36, "isotope": "17O", "quadrupole_coupling_size_MHz": 0.177, "highest_NQR_line_MHz": 0.052}, "O3": {"Vzz_1e21_V_per_m2": 3.85, "asymmetry": 0.39, "isotope": "17O", "quadrupole_coupling_size_MHz": 2.38, "highest_NQR_line_MHz": 0.695}, "O4": {"Vzz_1e21_V_per_m2": 3.73, "asymmetry": 0.33, "isotope": "17O", "quadrupole_coupling_size_MHz": 2.31, "highest_NQR_line_MHz": 0.679}, "O5": {"Vzz_1e21_V_per_m2": 1.44, "asymmetry": 0.68, "isotope": "17O", "quadrupole_coupling_size_MHz": 0.892, "highest_NQR_line_MHz": 0.249}, "O6": {"Vzz_1e21_V_per_m2": 2.22, "asymmetry": 0.47, "isotope": "17O", "quadrupole_coupling_size_MHz": 1.37, "highest_NQR_line_MHz": 0.396}, "O7": {"Vzz_1e21_V_per_m2": -0.33, "asymmetry": 0.86, "isotope": "17O", "quadrupole_coupling_size_MHz": 0.206, "highest_NQR_line_MHz": 0.056}, "O8": {"Vzz_1e21_V_per_m2": 1.56, "asymmetry": 0.43, "isotope": "17O", "quadrupole_coupling_size_MHz": 0.966, "highest_NQR_line_MHz": 0.28}, "O9": {"Vzz_1e21_V_per_m2": 0.4, "asymmetry": 0.37, "isotope": "17O", "quadrupole_coupling_size_MHz": 0.247, "highest_NQR_line_MHz": 0.072}}}, "ground_state": {"method": "r²SCAN+U", "program": "our DFT code", "energy_above_hull_meV_per_atom": 69, "magnetic_order": "antiferromagnetic"}, "notes_on_the_results": {"notes": ["By Löwdin's projections, Al's p orbital along the axis of Vzz holds 0.51 electrons, and the two across it 0.49 each on average. These counts move charge from anions to cations, so they compare only between sites with like neighbours, and to about 0.03 electron. In our tests an imbalance of under 0.2 electron followed the gradient poorly.", "Where the asymmetry is near 1, Vzz's sign and axis say little.", "The remaining notes are on the crystal's structure and ground state.", "The lowest calculated mixture of competing phases rests on the fitted energy of Ni, with which that metal's compounds are usually off by 0.1 eV for each of its atoms, and seldom by over 0.3. Alloys and other metal-rich compounds of Ni are left out in r²SCAN+U, and one of them might lower the mixture.", "The electrons with a U may settle in several states, and this is the lowest that a search found in this cell."]}, "run_times": {"this_property": ["Our DFT code, r²SCAN+U single point with electric field gradients (64 atoms, 96 k-points, spin-polarised): 57 s on 16 vCPUs (AMD EPYC).", "Our DFT code, r²SCAN+U single point (64 atoms, 96 k-points, spin-polarised): 85 s on 16 vCPUs (AMD EPYC).", "Together these used 38 vCPU-minutes."]}}